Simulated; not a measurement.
{"material": "amorphous SiO₂/largely crystalline HfO₂ with an oxide layer of 50% Al and 50% Po", "family": "dipole layers between amorphous silica and largely crystalline hafnia", "design": {"dopant": "Al", "codopant": "Po", "share": 50}, "added_cations_1e14_per_cm2": {"Al": 3.63, "Po": 3.63}, "method": "Learned potentials made this structure. NEP89 quenched the two films, and PET-MAD relaxed them, and then, with every mass set to 25 u, melted the middle of the stack at 5000 K, held it at 3200 K for 4.5 ps, cooled it to 1400 K in 9 ps and then to 100 K, and relaxed it. r²SCAN at 500 eV (PAW, Γ point, dipole correction) then relaxed it for up to 12 steps, towards 0.12 eV/Å. Atoms tagged 0 stayed where the potentials put them, and those tagged 2 moved as one body. The undoped stacks' and crystalline oxides' values were calculated beforehand in the DFT code, with the same PAW files. A threshold shift is the vacuum step of a blank, which is the same stack with a layer of HfO₂, less this stack's.", "check_against_measurements": "This method missed its check: for six elements, differences between mean shifts were 0.32 V off, where 0.25 was allowed and predicting no change gives 0.44. That supports a large change's direction, and not its size. The other quantities are unchecked. Measured with Al alone, in other stacks: +40 mV for each 10¹⁴/cm² (Suarez-Segovia et al., IEEE Electron Device Letters), and +0.12 V for 0.56 nm of its oxide (Zheng et al., IEEE Transactions on Electron Devices, 2022). No measured shift was compared for Po.", "limits": "There is no silicon channel, gate metal or fixed charge, and the layer was put at the interface by hand. The potentials have no explicit long-range electrostatics. PET-MAD's energies favour large dipoles more than r²SCAN's do, so it probably exaggerates differences between layers. The slab's free faces can set its gap. The melt's height is fixed by an assumed volume for each oxide, which the added thickness mostly repeats.", "note": "This is one small glass. Its step scatters from glass to glass by 0.6 to 1.2 V, depending on the layer, so only the mean of many is a prediction. A state's shares are as the DFT code divides it among the atoms, and another division would give other shares.", "zero_of_the_shifts": "The blank only adds HfO₂ to HfO₂, which should shift nothing, yet its vacuum step lies 0.26 ± 0.05 V from that of the stack with no layer, for an unknown cause. So the zero of these shifts is unsure by about that much, and those from the blank were mostly more negative than the measured ones.", "threshold_shift_of_all_cells_V": {"mean": -0.625, "standard_error": 0.078, "cells": 123, "mean_from_the_stack_with_no_layer": -0.358}, "r2SCAN": {"vacuum_step_hafnia_less_silica_eV": -0.787, "slab_gap_eV": 3.361, "highest_filled_state_shares": {"O": 0.94, "Si": 0.02, "Hf": 0.01, "Po": 0.01, "Al": 0.02}, "lowest_empty_state_shares": {"O": 0.48, "Si": 0.01, "Hf": 0.04, "Po": 0.45, "Al": 0.02}, "threshold_shift_V": 0.333, "largest_force_left_eV_per_angstrom": 0.069, "dopants": {"Al": {"effective_coordination_number": 4.2, "oxygen_bond_angstrom": 1.786, "share_of_its_oxygens_on_Si": 0.27, "share_of_its_oxygens_on_Hf": 0.6}, "Po": {"effective_coordination_number": 3.65, "oxygen_bond_angstrom": 2.09, "share_of_its_oxygens_on_Si": 0.18, "share_of_its_oxygens_on_Hf": 0.65}}, "Si_O_Si_bridges": 42, "oxygens_on_one_Si": 12, "O_O_bonds": 0}, "structure_from_the_learned_potentials": {"cell_angstrom": [10.5, 10.5, 29.0], "elements": "O O Si Si Si O O O Si O O Si O O Si O Si O Si Si O O O O O Si O Si O O O O Si O Si Si O O Si O O O O Si O O O O O O Si O O Si O O O O O O Si O Si O Si Si O O O Si Si O O O O O O O Hf O O Hf O Hf O Hf Hf O Hf O Hf Hf O O Hf O O O Hf O O O O O O Hf O O Hf O O Hf O O Hf O Hf O Hf O Hf Hf Hf O Hf O Hf O O O Hf O O O O O O O O O Hf O O Hf O O O O O Po Al Po O Al O O Po O O O Al O Al Po O O", "tags": "1110001110011001101110100001111000000010001001111010111100111110101110002211112111212211122112112221222112211121111121111221221112121211221111121111111111111111111111", "positions_angstrom": [[5.313, 10.235, 11.104], [9.692, 0.243, 10.803], [0.577, 5.978, 11.052], [5.177, 0.056, 6.828], [10.236, 8.836, 7.214], [8.065, 0.122, 8.527], [0.258, 4.387, 11.335], [4.018, 1.562, 9.778], [5.091, 0.428, 12.572], [1.141, 4.42, 7.608], [4.697, 5.555, 5.648], [1.232, 3.124, 11.601], [1.727, 2.687, 10.119], [2.021, 5.082, 5.243], [1.091, 3.98, 6.042], [3.863, 4.062, 15.33], [6.798, 8.685, 13.557], [6.965, 6.523, 6.791], [8.979, 9.867, 9.649], [4.865, 4.988, 9.479], [1.167, 6.208, 9.543], [5.476, 10.496, 8.391], [8.021, 6.622, 9.18], [4.266, 1.364, 6.429], [8.49, 2.088, 6.799], [3.159, 6.142, 5.774], [2.283, 10.496, 5.458], [5.419, 0.736, 9.814], [2.799, 9.192, 15.115], [1.83, 0.158, 10.501], [5.095, 6.468, 10.197], [9.384, 10.019, 6.418], [2.674, 8.983, 5.972], [4.204, 9.258, 6.549], [2.622, 1.268, 6.442], [8.585, 3.684, 6.455], [8.774, 4.814, 7.635], [2.877, 6.382, 7.361], [2.443, 1.341, 9.566], [6.706, 0.15, 6.222], [2.934, 7.616, 5.09], [1.292, 8.655, 6.803], [8.338, 8.876, 13.129], [8.154, 0.487, 6.949], [1.854, 2.555, 5.863], [8.052, 8.791, 10.419], [3.278, 4.747, 9.258], [6.086, 10.192, 13.689], [5.495, 3.977, 10.558], [9.471, 7.399, 7.021], [6.312, 2.875, 11.404], [7.084, 4.106, 5.864], [7.256, 6.444, 11.652], [0.605, 0.275, 11.593], [2.398, 0.871, 16.586], [5.606, 7.959, 12.667], [10.009, 3.853, 5.608], [5.543, 4.683, 8.011], [7.144, 7.925, 15.001], [9.749, 6.865, 11.153], [8.271, 7.198, 10.65], [0.203, 9.935, 15.449], [4.303, 7.288, 17.133], [2.164, 1.002, 8.001], [5.625, 6.531, 11.764], [2.068, 5.464, 8.424], [3.035, 6.6, 14.363], [6.628, 1.759, 10.223], [5.375, 2.018, 12.477], [8.352, 6.4, 7.654], [6.032, 5.204, 6.538], [10.206, 9.215, 8.795], [9.254, 3.301, 22.266], [1.748, 10.162, 21.647], [9.38, 1.432, 20.233], [7.161, 2.459, 14.862], [1.609, 1.755, 20.004], [5.191, 8.429, 17.809], [3.19, 8.562, 22.096], [9.858, 3.212, 18.225], [8.648, 5.259, 17.565], [7.274, 6.038, 16.069], [9.832, 8.645, 23.91], [5.785, 3.767, 21.106], [1.778, 1.567, 23.572], [2.959, 1.525, 21.909], [7.698, 3.582, 18.464], [4.93, 5.701, 21.048], [9.36, 8.554, 14.86], [4.007, 3.344, 22.062], [8.565, 1.382, 22.061], [0.233, 10.442, 19.828], [0.652, 7.914, 19.074], [6.689, 4.718, 22.806], [5.736, 0.103, 21.121], [4.742, 5.545, 12.625], [9.644, 6.995, 22.025], [7.091, 7.708, 23.837], [5.816, 6.582, 22.885], [3.563, 0.25, 13.062], [9.759, 10.137, 21.771], [1.383, 3.517, 21.772], [1.859, 8.613, 23.726], [6.632, 1.942, 21.438], [4.264, 6.077, 18.319], [0.505, 6.888, 23.486], [1.602, 6.777, 21.787], [6.382, 9.383, 19.731], [5.518, 7.391, 19.841], [2.401, 5.016, 20.069], [1.771, 4.992, 23.795], [3.061, 1.359, 18.464], [2.54, 3.335, 18.12], [0.59, 1.776, 12.281], [1.692, 9.568, 16.814], [5.528, 3.567, 19.165], [8.598, 5.205, 22.027], [8.713, 4.766, 15.102], [0.868, 3.725, 19.608], [6.362, 5.174, 14.469], [2.211, 6.747, 19.064], [2.902, 5.138, 22.086], [0.39, 3.35, 23.466], [3.442, 7.928, 20.134], [8.261, 8.505, 22.432], [9.774, 1.385, 23.754], [9.558, 6.684, 18.885], [7.636, 4.289, 20.342], [0.717, 5.511, 17.95], [7.258, 10.298, 22.43], [4.471, 3.98, 17.479], [9.795, 5.176, 23.807], [2.146, 10.073, 18.772], [5.275, 8.353, 21.648], [7.261, 6.927, 21.327], [4.693, 2.018, 17.236], [3.82, 6.728, 23.147], [4.186, 10.486, 22.334], [8.335, 0.06, 15.756], [8.999, 7.743, 16.819], [10.204, 4.294, 16.498], [4.261, 1.196, 20.144], [2.713, 7.667, 17.207], [0.566, 10.235, 23.36], [2.357, 3.553, 12.728], [7.267, 7.094, 18.575], [7.486, 3.504, 12.296], [5.058, 6.523, 15.94], [7.5, 1.727, 17.677], [6.469, 1.071, 16.03], [1.422, 6.092, 14.001], [7.688, 9.102, 18.066], [6.429, 4.423, 17.032], [7.502, 3.933, 13.989], [1.159, 4.578, 14.974], [1.524, 6.429, 12.262], [2.769, 8.754, 13.215], [0.86, 9.623, 12.712], [10.315, 0.101, 17.844], [9.011, 8.811, 19.585], [4.538, 5.59, 14.384], [9.968, 5.227, 20.23], [9.877, 0.815, 16.284], [2.246, 2.809, 14.692], [0.146, 7.14, 14.581], [0.011, 2.384, 15.761]]}, "structure_after_r2SCAN": {"cell_angstrom": [10.5, 10.5, 29.0], "elements": "O O Si Si Si O O O Si O O Si O O Si O Si O Si Si O O O O O Si O Si O O O O Si O Si Si O O Si O O O O Si O O O O O O Si O O Si O O O O O O Si O Si O Si Si O O O Si Si O O O O O O O Hf O O Hf O Hf O Hf Hf O Hf O Hf Hf O O Hf O O O Hf O O O O O O Hf O O Hf O O Hf O O Hf O Hf O Hf O Hf Hf Hf O Hf O Hf O O O Hf O O O O O O O O O Hf O O Hf O O O O O Po Al Po O Al O O Po O O O Al O Al Po O O", "tags": "1110001110011001101110100001111000000010001001111010111100111110101110002211112111212211122112112221222112211121111121111221221112121211221111121111111111111111111111", "positions_angstrom": [[5.298, 10.342, 11.059], [9.636, 0.282, 10.76], [0.493, 5.998, 10.99], [5.177, 0.056, 6.828], [10.236, 8.836, 7.214], [8.065, 0.122, 8.527], [0.17, 4.412, 11.254], [4.0, 1.634, 9.734], [4.981, 0.571, 12.486], [1.141, 4.42, 7.608], [4.697, 5.555, 5.648], [1.158, 3.167, 11.542], [1.686, 2.726, 10.074], [2.021, 5.082, 5.243], [1.091, 3.98, 6.042], [3.672, 4.273, 15.165], [6.628, 8.845, 13.458], [6.965, 6.523, 6.791], [8.965, 9.861, 9.63], [4.844, 5.056, 9.442], [1.126, 6.229, 9.5], [5.476, 10.496, 8.391], [7.964, 6.6, 9.169], [4.266, 1.364, 6.429], [8.49, 2.088, 6.799], [3.159, 6.142, 5.774], [2.283, 10.496, 5.458], [5.407, 0.821, 9.763], [2.696, 9.414, 14.977], [1.798, 0.209, 10.483], [5.054, 6.574, 10.072], [9.384, 10.019, 6.418], [2.674, 8.983, 5.972], [4.204, 9.258, 6.549], [2.622, 1.268, 6.442], [8.585, 3.684, 6.455], [8.774, 4.814, 7.635], [2.877, 6.382, 7.361], [2.424, 1.386, 9.55], [6.706, 0.15, 6.222], [2.934, 7.616, 5.09], [1.292, 8.655, 6.803], [8.164, 9.024, 13.015], [8.154, 0.487, 6.949], [1.854, 2.555, 5.863], [8.005, 8.801, 10.366], [3.262, 4.764, 9.271], [5.91, 10.328, 13.636], [5.48, 4.098, 10.554], [9.471, 7.399, 7.021], [6.299, 2.972, 11.345], [7.084, 4.106, 5.864], [7.131, 6.527, 11.633], [0.545, 0.335, 11.54], [2.152, 1.113, 16.342], [5.466, 8.101, 12.554], [10.009, 3.853, 5.608], [5.543, 4.683, 8.011], [6.948, 8.13, 14.917], [9.652, 6.864, 11.125], [8.184, 7.214, 10.623], [-0.007, 10.183, 15.227], [4.002, 7.528, 16.906], [2.164, 1.002, 8.001], [5.498, 6.663, 11.664], [2.068, 5.464, 8.424], [2.876, 6.845, 14.251], [6.602, 1.866, 10.152], [5.339, 2.142, 12.413], [8.352, 6.4, 7.654], [6.032, 5.204, 6.538], [10.206, 9.215, 8.795], [8.968, 3.516, 22.023], [1.462, 10.376, 21.404], [9.109, 1.653, 19.992], [7.062, 2.749, 14.864], [1.334, 1.978, 19.756], [4.848, 8.717, 17.545], [2.904, 8.777, 21.853], [9.595, 3.417, 17.997], [8.412, 5.474, 17.413], [7.033, 6.251, 15.974], [9.546, 8.86, 23.668], [5.496, 3.972, 20.893], [1.493, 1.782, 23.329], [2.674, 1.74, 21.666], [7.476, 3.762, 18.288], [4.647, 5.921, 20.811], [9.181, 8.746, 14.751], [3.722, 3.558, 21.819], [8.279, 1.597, 21.818], [-0.025, 10.654, 19.606], [0.368, 8.178, 18.954], [6.403, 4.932, 22.563], [5.451, 0.316, 20.884], [4.51, 5.739, 12.477], [9.359, 7.21, 21.782], [6.805, 7.923, 23.594], [5.53, 6.796, 22.642], [3.441, 0.399, 12.9], [9.473, 10.351, 21.528], [1.097, 3.732, 21.529], [1.574, 8.828, 23.483], [6.355, 2.149, 21.183], [3.976, 6.332, 18.117], [0.219, 7.103, 23.243], [1.316, 6.992, 21.544], [6.084, 9.606, 19.471], [5.21, 7.611, 19.605], [2.136, 5.217, 19.821], [1.485, 5.207, 23.552], [2.803, 1.608, 18.23], [2.236, 3.572, 17.809], [0.508, 1.825, 12.226], [1.475, 9.802, 16.596], [5.203, 3.775, 18.968], [8.312, 5.42, 21.784], [8.53, 5.065, 14.944], [0.587, 3.948, 19.401], [6.168, 5.386, 14.313], [1.908, 6.971, 18.857], [2.616, 5.353, 21.844], [0.104, 3.565, 23.223], [3.156, 8.161, 19.898], [7.975, 8.72, 22.189], [9.488, 1.6, 23.511], [9.272, 6.953, 18.701], [7.344, 4.506, 20.112], [0.442, 5.785, 17.757], [6.972, 10.513, 22.187], [4.224, 4.245, 17.3], [9.509, 5.39, 23.564], [1.926, 10.303, 18.528], [4.989, 8.568, 21.406], [6.978, 7.15, 21.065], [4.427, 2.262, 16.988], [3.534, 6.943, 22.904], [3.9, 10.701, 22.091], [8.087, 0.267, 15.63], [8.814, 7.978, 16.691], [9.981, 4.546, 16.32], [3.979, 1.424, 19.915], [2.397, 7.855, 16.993], [0.28, 10.45, 23.117], [2.255, 3.598, 12.677], [6.906, 7.295, 18.242], [7.463, 3.614, 12.232], [4.834, 6.711, 15.793], [7.157, 1.866, 17.609], [6.234, 1.34, 15.884], [1.261, 6.311, 13.931], [7.377, 9.303, 17.829], [6.205, 4.606, 16.875], [7.354, 4.169, 13.881], [0.99, 4.8, 14.864], [1.415, 6.497, 12.192], [2.68, 8.91, 13.106], [0.772, 9.656, 12.628], [10.089, 0.32, 17.628], [8.662, 9.016, 19.356], [4.351, 5.769, 14.235], [9.688, 5.432, 20.009], [9.645, 1.044, 16.075], [2.045, 3.014, 14.656], [0.012, 7.372, 14.506], [-0.207, 2.618, 15.564]]}, "run_times": ["melt and quench of 2 cells with the learned potential PET-MAD, 64 runs (166 atoms): 2,505 to 5,119 s each on 4 vCPUs (AMD EPYC, Intel Xeon).", "r²SCAN relaxation, 127 runs (166 atoms): 404 to 3,787 s each on 16 vCPUs (AMD EPYC, Intel Xeon).", "HSE06 single point, 4 runs (166 atoms): 652 to 1,815 s each on 16 vCPUs (AMD EPYC, Intel Xeon)."]}